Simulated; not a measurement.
{"formula": "C10H10Br2Cu2N2", "space_group": "P-1", "property": "Bader charges", "method": {"name": "r²SCAN+rVV10, with Bader's analysis of the density", "program": "our DFT code", "known_error": "In our tests on over 100 crystals, our DFT code's and VASP's mean charges of an element differed by 0.01 e in the median, and by about 0.3 e at most, in perchlorates, where our DFT code's match a calculation with all the electrons."}, "notes": ["Sites are numbered by element in the order of the structure's list, and are given only where an element's atoms differ by 0.05 e or more.", "A Bader charge is not an oxidation state: in a salt it's usually smaller, and in an alloy it also counts how the atoms share the space.", "Our own script averages the atoms' charges, and gives any maximum of the density on a bond between two like atoms of a non-metal or metalloid to those atoms.", "The remaining notes are on the crystal's structure and ground state.", "r²SCAN binds monovalent Cu in halides too weakly against divalent Cu and the metal, by 0.3 to 0.5 eV for each Cu atom in our tests against measurement. So it makes the real CuCl, CuBr and CuI unstable, and halides with less Cu too stable.", "r²SCAN+rVV10 puts Cu's and Ag's filled d levels too high, so such a compound's gap is typically 0.6 to 1.1 eV too narrow, and can close."], "values": {"mean_charges_e": {"N": -1.29, "H": 0.07, "Cu": 0.59, "C": 0.19, "Br": -0.57}, "charges_of_unlike_sites_e": {"C1": -0.04, "C2": -0.04, "C3": 0.58, "C4": 0.58, "C5": 0.46, "C6": 0.45, "C7": -0.03, "C8": -0.03, "C9": -0.03, "C10": -0.03}, "mean_basin_volumes_Å3": {"N": 12.3, "H": 6.0, "Cu": 14.0, "C": 9.5, "Br": 33.9}}, "structure": {"cell": {"a": 7.953, "b": 8.91, "c": 9.222, "alpha": 118.73, "beta": 94.11, "gamma": 101.59}, "sites": [["N", "2i", 0.22, 0.0985, 0.3853], ["N", "2i", 0.2149, 0.0666, 0.6752], ["H", "2i", 0.0243, 0.3962, 0.5564], ["H", "2i", 0.02, 0.3722, 0.8021], ["H", "2i", 0.1694, 0.3819, 0.4158], ["H", "2i", 0.1491, 0.3202, 0.9278], ["H", "2i", 0.2477, 0.5036, 0.6382], ["H", "2i", 0.2448, 0.477, 0.8698], ["H", "2i", 0.3338, 0.8553, 0.1448], ["H", "2i", 0.3086, 0.7908, 0.6493], ["H", "2i", 0.4198, 0.6062, 0.1519], ["H", "2i", 0.4051, 0.5722, 0.4013], ["Cu", "2i", 0.1898, 0.1039, 0.1759], ["Cu", "2i", 0.2183, 0.0438, 0.8733], ["C", "2i", 0.1553, 0.3845, 0.5334], ["C", "2i", 0.1471, 0.3509, 0.8268], ["C", "2i", 0.1873, 0.2228, 0.5266], ["C", "2i", 0.184, 0.2067, 0.6727], ["C", "2i", 0.266, 0.96, 0.3899], ["C", "2i", 0.2613, 0.9428, 0.5347], ["C", "2i", 0.3241, 0.8369, 0.2522], ["C", "2i", 0.3102, 0.8004, 0.5363], ["C", "2i", 0.3727, 0.6996, 0.2572], ["C", "2i", 0.3648, 0.6806, 0.3995], ["Br", "2i", 0.064, 0.7937, 0.8921], ["Br", "2i", 0.449, 0.2459, 0.1146]], "relaxed_in": "r²SCAN+rVV10", "starting_structure": "a measured one from the Crystallography Open Database"}, "ground_state": {"method": "r²SCAN+rVV10", "program": "our DFT code", "energy_above_hull_meV_per_atom": 198, "magnetic_order": "none"}, "notes_on_the_results": {"notes": ["The remaining notes are on the crystal's structure and ground state.", "Its volume ends 5% smaller than in the measured structure from which it began. The calculation leaves out thermal and zero-point expansion."]}, "run_times": {"this_property": ["Our DFT code, r²SCAN+rVV10 single point with Bader charges (52 atoms, 80 k-points): 49 s on 16 vCPUs (AMD EPYC)."]}}